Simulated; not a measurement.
{"formula": "Sc2ZrPt", "space_group": "Cmcm", "property": "orbital make-up of the electronic states", "method": {"name": "r²SCAN, with Löwdin's projections of the states", "program": "our DFT code", "known_error": "In our tests on 61 crystals, our DFT code and VASP agreed within 0.05 eV on a centre and 1 point on a share nine times in ten, but another choice of orbitals often changes a share by 10 to 60% of itself, and typically moves a centre by 0.1 eV, or by 0.3 for an early metal's d and 0.7 for a metal's p."}, "notes": ["Our DFT code projects the states on free atoms' orbitals, made orthogonal by Löwdin's method, and our own script averages over energy, so counts and shares are approximate.", "A shell's centre is the mean energy of the middle 80% of its filled states, over all its element's atoms, and its marks are the means around their 10% and 90% points. Its count includes its share of the bonds, so a formally empty shell has one too.", "Energies are from the Fermi level, and states are counted down to −12 eV, or −17 for Sc 3d and Zr 4d. A shell may have gaps between its marks, so its centre is a mean and needn't be a level. Weight in a distant band can pull a mark far out, and the centre too.", "Densities of states are of both spins, and are converged to about 5%, except beside narrow peaks and in dips. Those at the Fermi level are averaged over about 0.1 eV, so beside a steep edge they take in its tail.", "The rest of the states lies in shells that aren't named, such as most elements' outer s, or in no orbital, as between the atoms. Most metals' empty p shells aren't projected on, so their neighbours' counts and shares take in part of that weight.", "The d shell of Sc is wide enough to take in part of the neighbours' states, so its weight in the filled states and at the Fermi level can be too high.", "These states are calculated without spin–orbit coupling, which would split Pt 5d."], "caution": "The crystal's structure or ground state is in some doubt; see the notes after the results.", "structure": {"cell": {"a": 3.428, "b": 11.435, "c": 8.781}, "sites": [["Sc", "8f", 0, 0.1326, 0.0622], ["Zr", "4c", 0, 0.4404, 0.25], ["Pt", "4c", 0, 0.7478, 0.25]], "relaxed_in": "r²SCAN", "starting_structure": "a calculated one from the Alexandria database"}, "values": {"filled_shells": {"Sc 3d": {"electrons_per_atom": 1.8, "centre_eV": -1.63, "lower_mark_eV": -4.4, "upper_mark_eV": -0.2}, "Zr 4d": {"electrons_per_atom": 3.1, "centre_eV": -1.44, "lower_mark_eV": -4.3, "upper_mark_eV": -0.2}, "Pt 5d": {"electrons_per_atom": 8.9, "centre_eV": -4.08, "lower_mark_eV": -4.6, "upper_mark_eV": -3.0}}, "states_at_the_fermi_level_per_eV_per_atom": 1.15, "mean_states_per_eV_per_atom_in_ranges_from_the_fermi_level": {"−1.5 to 0 eV": 0.89, "−0.3 to 0 eV": 1.04, "0 to 0.3 eV": 1.15, "0 to 1.5 eV": 1.15}, "shares_at_the_fermi_level_percent": {"Sc 3d": 43, "Zr 4d": 31, "Pt 5d": 5, "the rest": 21}, "states_at_the_fermi_level_per_eV_per_atom_of_its_element": {"Sc 3d": 0.98, "Zr 4d": 1.41, "Pt 5d": 0.25}}, "ground_state": {"method": "r²SCAN", "program": "our DFT code", "energy_above_hull_meV_per_atom": 110, "magnetic_order": "ferromagnetic", "kind_of_order_is_decided_in_this_method": false}, "notes_on_the_results": {"notes": ["Within 1.5 eV of the Fermi level the density of states, per eV and atom and averaged over about 0.1 eV, is highest (1.51) at +1.30 eV. Within 1.5 eV of the Fermi level it is lowest (0.46) at the lower end of that range.", "The remaining notes are on the crystal's structure and ground state.", "The magnetic order is undecided, since the lowest states are too close to rank with confidence. DFT often gives a metal weak moments that the real one lacks, so this one's may not be real."]}, "run_times": {"this_property": ["Our DFT code, r²SCAN single point with density of states (8 atoms, 484 k-points, 3,200-point k-mesh for the density of states, spin-polarised): 2.0 min on 16 vCPUs (Intel Xeon)."]}}